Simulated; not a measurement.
{"material": "amorphous Hf₆₀Zr₁₈Si₁₃Y₉ oxide", "family": "amorphous high-κ oxides", "design": {"base": "Hf", "second": "Si", "second_percent": 13, "third": "Y", "third_percent": 9, "fourth": "Zr", "fourth_percent": 18, "nitrogen": 0}, "nominal_atomic_percent": {"Hf": 20.3, "O": 66.16, "Si": 4.4, "Y": 3.05, "Zr": 6.09}, "method": "One cell of this glass, which learned potentials quenched from the melt and DFT then relaxed. One cell's values scatter about the glass's. Springs kept the hot anions from pairing. So fast a quench leaves more disorder than a real glass has, and the composition may really crystallise or unmix. VASP then calculated the cells in r²SCAN+rVV10 at one k-point, without spin. A cell counts as relaxed if no force is over 0.15 eV/Å. A learned potential proposes how the ions follow a strain or a field, and directions in which it slides are pinned. That can leave one cell's modulus a fifth too high. The moduli are Voigt's averages, an upper bound. Neighbours are counted within 1.32 times the cation's usual distance to its three nearest anions, and their means are over the cations. The mean bond length averages each kind of bond's median. The formation energy is from the elements' crystals and molecules, whose runs had their own cutoff and k-meshes, with no correction. The electrons' responses are plain r²SCAN's. The spectrum is of independent electrons on a finer mesh, with the empty bands raised by HSE06's shift. Tauc's line is fitted where α is 30,000 to 200,000 per cm, and no gap is given where it ends well below the cells' lowest transitions. The index is at 633 nm, from ε∞ in a finite field, with that spectrum's dispersion.", "check_against_measurements": {"summary": "Against measurements on dense films and bulk glasses of oxides and oxynitrides, this method's mean error, and its root-mean-square error in a change, were: density 1% low and 5% (45 cases); Young's modulus 18% low and 21% (29 cases); index 1% high and 3% (34 cases); dielectric constant κ 3% low and 37% (76 cases); Tauc gap 13% low and 23% (31 cases, and 1 with no value). Over amorphous materials of all sorts, they were 1% high and 2% for 50 bond lengths, and 1% high and 13% for 53 coordination numbers. No formation energy or thermal conductivity was compared.", "properties": {"density": {"bar": "met", "least_change_taken_as_resolved": "12%"}, "Young's modulus": {"bar": "missed, with an error in a change of 21% (23% among films), against a bar of 11% and 64% for predicting no change", "least_change_taken_as_resolved": "26%"}, "refractive index": {"bar": "missed, with an error in a change of 4.1% among films, against a bar of 3.5% and 19% for predicting no change", "least_change_taken_as_resolved": "7%"}, "dielectric constant κ": {"bar": "missed, with an error in a change of 37% (45% among films), against a bar of 15% and 90% for predicting no change", "least_change_taken_as_resolved": "57%"}, "Tauc gap": {"bar": "missed, with an error in a change of 23%, against a bar of 9% and 39% for predicting no change", "least_change_taken_as_resolved": "26%"}, "mean bond length": {"bar": "missed, with an error in a change of 2.7% among films, against a bar of 2% and 22% for predicting no change", "least_change_taken_as_resolved": "4%"}, "mean coordination number": {"bar": "missed, with an error in a change of 13% (15% among films), against a bar of 10% and 69% for predicting no change", "least_change_taken_as_resolved": "17%"}}}, "atoms_in_the_cell": {"Hf": 21, "O": 67, "Si": 5, "Y": 2, "Zr": 6}, "density_g_per_cm3": 7.401, "youngs_modulus_gpa": 125.712, "mean_coordination": 6.029, "mean_bond_length_angstrom": 2.072, "formation_energy_ev_per_atom": -3.612, "static_dielectric_constant": 17.382, "refractive_index": 2.012, "tauc_gap_ev": 5.616, "bulk_modulus_gpa": 87.414, "shear_modulus_gpa": 49.873, "electronic_dielectric_constant": 3.936, "hse06_gap_between_levels_at_gamma_ev": 5.11, "failures": [], "structure_from_the_learned_potential": {"cubic_cell_side_angstrom": 10.96, "positions_angstrom": {"Hf": [[7.034, 9.441, 5.664], [2.068, 3.283, 5.513], [9.781, 0.112, 6.691], [3.074, 6.277, 9.739], [5.541, 3.893, 3.93], [9.079, 0.478, 3.267], [8.319, 3.163, 1.511], [2.884, 9.999, 10.515], [4.814, 3.627, 7.82], [4.595, 8.662, 3.531], [6.281, 7.281, 8.046], [8.288, 10.106, 9.136], [0.37, 3.789, 0.027], [7.064, 6.556, 2.951], [9.886, 7.719, 5.8], [2.022, 1.281, 8.353], [6.278, 0.269, 0.691], [10.905, 0.477, 10.764], [9.549, 3.027, 5.219], [0.311, 4.866, 7.735], [3.562, 6.088, 6.22]], "O": [[3.593, 2.123, 7.468], [5.564, 5.669, 7.018], [5.35, 8.847, 7.011], [1.428, 10.541, 0.943], [7.2, 0.745, 9.827], [1.091, 2.96, 7.24], [3.155, 7.651, 7.551], [9.683, 4.707, 1.065], [7.728, 10.627, 7.247], [1.186, 10.535, 9.369], [5.027, 7.023, 9.662], [6.79, 3.222, 7.763], [4.875, 9.775, 0.017], [9.865, 9.657, 10.447], [7.785, 1.15, 1.72], [9.797, 7.064, 10.293], [9.145, 9.584, 5.225], [6.233, 5.694, 4.575], [0.384, 3.78, 4.518], [9.118, 2.014, 6.955], [5.403, 7.425, 2.061], [10.169, 2.163, 0.708], [8.903, 7.189, 2.657], [4.653, 3.387, 9.768], [3.837, 7.33, 4.735], [5.127, 1.878, 0.878], [7.487, 6.654, 0.636], [1.736, 5.297, 6.175], [9.013, 6.113, 4.884], [0.956, 2.148, 9.854], [9.661, 0.77, 8.988], [5.191, 10.266, 4.904], [10.106, 1.056, 4.9], [7.37, 0.205, 4.3], [1.027, 10.28, 4.28], [9.858, 9.27, 7.735], [9.186, 2.573, 3.231], [5.389, 1.929, 3.964], [3.308, 1.099, 10.12], [10.86, 6.852, 7.409], [9.554, 4.497, 6.742], [3.425, 5.099, 8.159], [2.446, 1.397, 4.988], [6.937, 4.4, 2.429], [6.677, 8.287, 4.035], [9.947, 4.05, 9.335], [4.072, 4.072, 5.578], [0.287, 7.645, 4.341], [2.956, 9.799, 5.948], [7.698, 7.64, 6.537], [7.45, 9.427, 0.784], [2.277, 8.099, 10.147], [3.481, 5.683, 0.597], [7.541, 3.591, 5.112], [1.2, 5.284, 9.651], [3.473, 10.178, 8.457], [0.216, 7.652, 1.599], [3.843, 4.32, 2.877], [1.297, 4.758, 1.767], [7.717, 3.533, 10.543], [2.982, 8.921, 2.422], [7.189, 8.452, 9.396], [0.955, 0.24, 6.812], [2.768, 3.17, 0.663], [10.002, 10.083, 2.134], [7.704, 5.813, 8.436], [5.44, 10.589, 2.497]], "Si": [[2.916, 4.55, 1.589], [1.882, 10.925, 5.448], [5.788, 0.411, 3.869], [3.721, 9.17, 7.238], [3.999, 2.39, 10.83]], "Y": [[0.247, 8.276, 9.11], [10.733, 5.925, 3.078]], "Zr": [[8.254, 2.42, 8.834], [5.975, 8.043, 0.209], [1.041, 9.167, 2.645], [7.632, 5.256, 6.222], [9.272, 8.241, 0.987], [8.545, 5.487, 10.21]]}}, "structure_relaxed_by_dft": {"cubic_cell_side_angstrom": 10.845, "positions_angstrom": {"Hf": [[6.937, 9.465, 5.543], [2.068, 3.393, 5.147], [9.791, 0.203, 6.557], [3.094, 5.91, 9.852], [5.497, 3.859, 4.071], [8.973, 0.421, 3.242], [7.931, 3.028, 1.423], [2.856, 9.757, 10.659], [4.686, 3.609, 7.819], [4.509, 8.594, 3.333], [6.0, 7.327, 7.938], [8.261, 9.901, 8.848], [0.165, 3.702, 10.84], [7.049, 6.486, 3.049], [9.751, 7.679, 5.72], [2.161, 1.161, 8.415], [6.243, 0.151, 0.55], [10.74, 0.42, 10.668], [9.378, 3.076, 5.074], [0.442, 4.795, 7.581], [3.632, 6.05, 6.028]], "O": [[3.78, 1.899, 7.611], [5.495, 5.593, 7.032], [5.518, 9.214, 7.072], [1.352, 10.504, 1.037], [7.227, 0.633, 9.645], [1.273, 3.011, 7.034], [3.754, 7.635, 7.389], [9.403, 4.588, 1.061], [7.767, 10.637, 7.047], [1.227, 10.321, 9.392], [5.035, 6.678, 9.661], [6.662, 3.197, 7.76], [4.881, 9.538, 10.787], [9.736, 9.503, 10.257], [7.707, 0.972, 1.678], [9.736, 6.928, 10.111], [9.068, 9.573, 5.022], [5.959, 5.756, 4.642], [0.264, 3.857, 4.321], [9.051, 2.082, 6.819], [5.335, 7.211, 2.073], [9.782, 2.084, 0.515], [8.845, 7.211, 2.653], [4.169, 3.602, 9.819], [3.627, 7.415, 4.579], [5.544, 2.062, 0.69], [7.489, 6.551, 0.666], [1.782, 5.332, 5.904], [8.709, 6.071, 4.728], [1.043, 2.088, 9.888], [9.665, 0.707, 8.762], [5.051, 10.181, 4.74], [10.094, 1.147, 4.771], [7.203, 0.295, 4.202], [1.135, 10.138, 4.271], [9.825, 9.129, 7.498], [8.899, 2.552, 3.149], [5.197, 1.955, 3.736], [3.442, 1.009, 10.294], [0.037, 6.803, 7.242], [9.499, 4.561, 6.582], [3.241, 5.133, 7.99], [2.485, 1.46, 4.887], [6.713, 4.386, 2.468], [6.556, 8.276, 3.935], [9.786, 3.979, 9.131], [4.112, 3.93, 5.73], [0.235, 7.568, 4.263], [3.0, 9.8, 5.988], [7.541, 7.635, 6.44], [7.359, 9.241, 0.862], [2.376, 7.829, 10.012], [3.388, 5.471, 0.926], [7.293, 3.577, 5.11], [1.166, 5.111, 9.588], [3.42, 10.098, 8.508], [0.27, 7.519, 1.522], [3.285, 4.294, 3.412], [1.132, 4.467, 1.7], [7.534, 3.529, 10.329], [2.981, 8.871, 1.993], [7.072, 8.357, 9.297], [1.037, 0.319, 6.788], [3.064, 2.854, 1.246], [9.926, 9.951, 2.062], [7.582, 5.886, 8.301], [5.26, 10.525, 2.335]], "Si": [[2.759, 4.326, 1.864], [1.947, 0.048, 5.414], [5.63, 0.448, 3.708], [3.871, 9.274, 7.222], [4.078, 2.388, 0.069]], "Y": [[0.347, 8.135, 8.988], [10.572, 5.807, 2.992]], "Zr": [[8.203, 2.352, 8.71], [5.92, 7.819, 0.246], [1.009, 9.048, 2.604], [7.5, 5.279, 6.261], [9.169, 8.102, 0.914], [8.391, 5.418, 10.037]]}}, "run_times": ["melt and quench on the learned potential PET-MAD-S 1.6 (with VASP's single points, to correct its pressure), 6 runs (98 to 101 atoms): 2,807 to 19,269 s each on 4 vCPUs (AMD EPYC, Intel Xeon).", "r²SCAN+rVV10 relaxation in VASP, 6 runs (98 to 101 atoms): 360 to 1,795 s each on 16 vCPUs (AMD EPYC, Intel Xeon).", "r²SCAN response to a field in VASP, 4 runs (98 to 101 atoms): 1,513 to 4,222 s each on 16 vCPUs (AMD EPYC, Intel Xeon).", "r²SCAN+rVV10 force constants in VASP, 4 runs (98 to 101 atoms): 752 to 935 s each on 16 vCPUs (AMD EPYC).", "r²SCAN+rVV10 elastic constants in VASP, 6 runs (98 to 101 atoms): 831 to 1,320 s each on 16 vCPUs (AMD EPYC, Intel Xeon).", "HSE06 levels in VASP, 4 runs (98 to 101 atoms): 311 to 332 s each on 16 vCPUs (AMD EPYC).", "r²SCAN optical spectrum in VASP, 4 runs (98 to 101 atoms): 689 to 883 s each on 16 vCPUs (AMD EPYC, Intel Xeon).", "r²SCAN response to a field in VASP (again, by damped steps, as the Born charges had missed their sum rule) (98 atoms): 3,789 s on 16 vCPUs (AMD EPYC)."]}